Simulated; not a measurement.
{"formula": "EuGe3", "space_group": "P6_3/mmc", "property": "Mössbauer parameters", "of": {"nucleus": "151Eu"}, "method": {"name": "r²SCAN", "program": "dft", "known_error": "In our tests its isomer shifts missed 26 measured ones by 1.3 mm/s on average, of a range of 14."}, "notes": ["The parameters are for atoms at rest. Velocities are for the γ ray of 21.54 keV. The coupling is eQVzz, for the ground level's tabulated quadrupole moment Q of +903 mb (Stone, IAEA, INDC(NDS)-0833, 2021).", "The isomer shift is against EuF₃, from the density at the nucleus by a straight line that is fitted to the measured shifts of 26 sites. It spreads the shifts of Eu(II) about half as widely again as they are measured. For Eu(III) it has held only in oxides and a fluoride. Beside Cl and Br, r²SCAN left that ion partly divalent, and its shift 4 mm/s too low. We haven't compared this nucleus's calculated couplings with measured ones.", "Spin–orbit coupling is left out, which can move the gradients at and beside Eu. In our tests it moved some heavy elements' by next to nothing, and Bi's in Bi₂Se₃ by over half.", "The gradients are those of the magnetic state, whose order, uneven filling of the orbitals or slight distortion can give a site a gradient or an asymmetry that the structure's symmetry forbids.", "In a metal, Eu that is really trivalent or of intermediate valence can come out too nearly divalent, with a shift that is several mm/s too low.", "The remaining notes are on the crystal's structure and ground state.", "r²SCAN puts Eu's filled 4f levels too high, which narrows the gap of a compound of divalent Eu or closes it, and its volume can be 5% too small.", "r²SCAN can choose the wrong magnetic order in a metal."], "caution": "The crystal's structure or ground state is in some doubt; see the notes after the results.", "structure": {"cell": {"a": 6.347, "c": 4.985}, "sites": [["Eu", "2c", "1/3", "2/3", 0.25], ["Ge", "6h", 0.8616, 0.7232, 0.25]], "relaxed_in": "r²SCAN", "starting_structure": "a calculated one from the Materials Project"}, "values": {"sites": {"Eu": {"isomer_shift_mm_per_s": -10.2, "quadrupole_coupling_mm_per_s": 5.5, "Vzz_1e21_V_per_m2": 4.38, "asymmetry": 0.07, "Vzz_axis": "along c"}}}, "ground_state": {"method": "r²SCAN", "program": "dft", "energy_above_hull_meV_per_atom": 98, "magnetic_order": "antiferromagnetic"}, "notes_on_the_results": {"notes": ["No hyperfine field is given, since in our tests at Eu and Gd its contact part was 3 to 8 times the whole measured field.", "The remaining notes are on the crystal's structure and ground state.", "Learned potentials relaxed some other structures of this formula and put them higher, and DFT didn't calculate them, so one may still be lower."]}, "run_times": {"this_property": ["r²SCAN single point with electric field gradients, 2 runs (16 atoms, spin-polarised): 69 s (252 k-points) and 1.7 min (504 k-points) on 16 vCPUs (AMD EPYC)."]}}